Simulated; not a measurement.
{"series": "Ions by the loss of NEt2 from GaMeₙ(NEt2), in the gas", "what_changes": "the number of Me ligands, n", "about": "These values are gathered from the members' own records, and the series may have further members that aren't given here. A pair of members is compared in the methods that have both. The methods disagree on it if two put it in opposite orders, each by more than any stated margin, and it's otherwise too close to tell if one is within that margin. Signs are counted likewise. A percentage is null where the mean size is within the margin. Agreement between methods doesn't show that they're right.", "quantities": [{"quantity": "the threshold at 0 K of dissociative attachment, with the electron on what is lost, in eV", "methods_and_checks": ["A threshold is the least energy that an electron has to bring for the parts at rest, with no barrier or resonance calculated, and a negative one means that the step gives out energy. Single points in PySCF, in a triple-zeta basis with diffuse functions (quadruple zeta for CCSD(T)), on ωB97X-D3(BJ) structures, with a shared spin–orbit shift and, unless the value is vertical, zero-point energy. A member may never have been made. Each ion has the lowest form that any start reached. Other isomers weren't searched for, and may lie lower. Thresholds of attachment aren't checked against measurements."], "members": [{"member": "e⁻ + Ga(NEt2) → Ga + NEt2⁻", "ωB97M-V": 2.38, "PBE0-D3(BJ)": 2.41, "r²SCAN-D4": 2.37, "B2GP-PLYP-D3(BJ)": 2.52, "CCSD(T)": 2.44}, {"member": "e⁻ + GaMe(NEt2) → GaMe + NEt2⁻", "ωB97M-V": 0.76, "PBE0-D3(BJ)": 0.92, "r²SCAN-D4": 0.94, "B2GP-PLYP-D3(BJ)": 0.94, "CCSD(T)": 0.86}, {"member": "e⁻ + GaMe2(NEt2) → GaMe2 + NEt2⁻", "ωB97M-V": 2.7, "PBE0-D3(BJ)": 2.64, "r²SCAN-D4": 2.53, "B2GP-PLYP-D3(BJ)": 2.8}], "agreement": {"margin": 0.05, "all methods": {"on_each_member's_sign": {"agree": 3, "disagree": 0}, "on_each_pair's_order": {"agree": 3, "disagree": 0}}, "PBE0-D3(BJ) against ωB97M-V": {"on_each_member's_sign": {"agree": 3, "disagree": 0}, "on_each_pair's_order": {"agree": 3, "disagree": 0}, "mean_difference": 0.0433, "mean_absolute_difference_as_percent_of_the_mean_size": 4.3, "mean_absolute_difference_in_changes_between_members_as_percent_of_their_mean_size": 11.3}, "r²SCAN-D4 against ωB97M-V": {"on_each_member's_sign": {"agree": 3, "disagree": 0}, "on_each_pair's_order": {"agree": 3, "disagree": 0}, "mean_difference": 0.0, "mean_absolute_difference_as_percent_of_the_mean_size": 6.2, "mean_absolute_difference_in_changes_between_members_as_percent_of_their_mean_size": 18.0}, "B2GP-PLYP-D3(BJ) against ωB97M-V": {"on_each_member's_sign": {"agree": 3, "disagree": 0}, "on_each_pair's_order": {"agree": 3, "disagree": 0}, "mean_difference": 0.14, "mean_absolute_difference_as_percent_of_the_mean_size": 7.2, "mean_absolute_difference_in_changes_between_members_as_percent_of_their_mean_size": 4.1}, "CCSD(T) against ωB97M-V": {"on_each_member's_sign": {"agree": 2, "disagree": 0}, "on_each_pair's_order": {"agree": 1, "disagree": 0}, "mean_difference": 0.08, "mean_absolute_difference_as_percent_of_the_mean_size": 5.1, "mean_absolute_difference_in_changes_between_members_as_percent_of_their_mean_size": 2.5}}}, {"quantity": "the threshold at 0 K of dissociative ionisation, in eV", "methods_and_checks": ["A threshold is the least energy that an electron has to bring for the parts at rest, with no barrier or resonance calculated, and a negative one means that the step gives out energy. Single points in PySCF, in a triple-zeta basis with diffuse functions (quadruple zeta for CCSD(T)), on ωB97X-D3(BJ) structures, with a shared spin–orbit shift and, unless the value is vertical, zero-point energy. A member may never have been made. Each ion has the lowest form that any start reached. Other isomers weren't searched for, and may lie lower. The check that follows covers only the members that are marked as within it. On 16 measured thresholds of dissociative ionisation (of halomethanes, three hydrides and three carbonyls), ωB97M-V is off by a mean of 0.25 eV (2.1%), which passes the limit of 3% that was set beforehand, as do its trends."], "members": [{"member": "e⁻ + Ga(NEt2) → Ga⁺ + NEt2 + 2 e⁻", "ωB97M-V": 8.95, "PBE0-D3(BJ)": 9.02, "r²SCAN-D4": 9.13, "B2GP-PLYP-D3(BJ)": 9.14, "CCSD(T)": 9.15}, {"member": "e⁻ + GaMe(NEt2) → GaMe⁺ + NEt2 + 2 e⁻", "ωB97M-V": 9.24, "PBE0-D3(BJ)": 9.22, "r²SCAN-D4": 9.27, "B2GP-PLYP-D3(BJ)": 9.37, "CCSD(T)": 9.48}, {"member": "e⁻ + GaMe2(NEt2) → GaMe2⁺ + NEt2 + 2 e⁻", "ωB97M-V": 9.25, "PBE0-D3(BJ)": 9.13, "r²SCAN-D4": 9.14, "B2GP-PLYP-D3(BJ)": 9.34}], "agreement": {"margin": 0.05, "all methods": {"on_each_member's_sign": {"agree": 3, "disagree": 0}, "on_each_pair's_order": {"agree": 1, "disagree": 0, "too_close_to_tell": 2}}, "PBE0-D3(BJ) against ωB97M-V": {"on_each_member's_sign": {"agree": 3, "disagree": 0}, "on_each_pair's_order": {"agree": 2, "disagree": 0, "too_close_to_tell": 1}, "mean_difference": -0.0233, "mean_absolute_difference_as_percent_of_the_mean_size": 0.8, "mean_absolute_difference_in_changes_between_members_as_percent_of_their_mean_size": 63.3}, "r²SCAN-D4 against ωB97M-V": {"on_each_member's_sign": {"agree": 3, "disagree": 0}, "on_each_pair's_order": {"agree": 1, "disagree": 0, "too_close_to_tell": 2}, "mean_difference": 0.0333, "mean_absolute_difference_as_percent_of_the_mean_size": 1.2, "mean_absolute_difference_in_changes_between_members_as_percent_of_their_mean_size": 96.7}, "B2GP-PLYP-D3(BJ) against ωB97M-V": {"on_each_member's_sign": {"agree": 3, "disagree": 0}, "on_each_pair's_order": {"agree": 2, "disagree": 0, "too_close_to_tell": 1}, "mean_difference": 0.137, "mean_absolute_difference_as_percent_of_the_mean_size": 1.5, "mean_absolute_difference_in_changes_between_members_as_percent_of_their_mean_size": 33.3}, "CCSD(T) against ωB97M-V": {"on_each_member's_sign": {"agree": 2, "disagree": 0}, "on_each_pair's_order": {"agree": 1, "disagree": 0}, "mean_difference": 0.22, "mean_absolute_difference_as_percent_of_the_mean_size": 2.4, "mean_absolute_difference_in_changes_between_members_as_percent_of_their_mean_size": 13.8}}}, {"quantity": "the threshold at 0 K of dissociative attachment, with the electron on what remains, in eV", "methods_and_checks": ["A threshold is the least energy that an electron has to bring for the parts at rest, with no barrier or resonance calculated, and a negative one means that the step gives out energy. Single points in PySCF, in a triple-zeta basis with diffuse functions (quadruple zeta for CCSD(T)), on ωB97X-D3(BJ) structures, with a shared spin–orbit shift and, unless the value is vertical, zero-point energy. A member may never have been made. Each ion has the lowest form that any start reached. Other isomers weren't searched for, and may lie lower. Thresholds of attachment aren't checked against measurements."], "members": [{"member": "e⁻ + Ga(NEt2) → Ga⁻ + NEt2", "note": "One determinant may give only part of the spin–orbit lowering of the free Ga⁻, so thresholds that produce it may be too high.", "ωB97M-V": 2.86, "PBE0-D3(BJ)": 2.65, "r²SCAN-D4": 2.55, "B2GP-PLYP-D3(BJ)": 3.02, "CCSD(T)": 2.92}, {"member": "e⁻ + GaMe2(NEt2) → GaMe2⁻ + NEt2", "ωB97M-V": 2.38, "PBE0-D3(BJ)": 2.34, "r²SCAN-D4": 2.25, "B2GP-PLYP-D3(BJ)": 2.53}], "agreement": {"margin": 0.05, "all methods": {"on_each_member's_sign": {"agree": 2, "disagree": 0}, "on_each_pair's_order": {"agree": 1, "disagree": 0}}, "PBE0-D3(BJ) against ωB97M-V": {"on_each_member's_sign": {"agree": 2, "disagree": 0}, "on_each_pair's_order": {"agree": 1, "disagree": 0}, "mean_difference": -0.125, "mean_absolute_difference_as_percent_of_the_mean_size": 4.8, "mean_absolute_difference_in_changes_between_members_as_percent_of_their_mean_size": 35.4}, "r²SCAN-D4 against ωB97M-V": {"on_each_member's_sign": {"agree": 2, "disagree": 0}, "on_each_pair's_order": {"agree": 1, "disagree": 0}, "mean_difference": -0.22, "mean_absolute_difference_as_percent_of_the_mean_size": 8.4, "mean_absolute_difference_in_changes_between_members_as_percent_of_their_mean_size": 37.5}, "B2GP-PLYP-D3(BJ) against ωB97M-V": {"on_each_member's_sign": {"agree": 2, "disagree": 0}, "on_each_pair's_order": {"agree": 1, "disagree": 0}, "mean_difference": 0.155, "mean_absolute_difference_as_percent_of_the_mean_size": 5.9, "mean_absolute_difference_in_changes_between_members_as_percent_of_their_mean_size": 2.1}}}]}